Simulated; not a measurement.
{"formula": "Cu8O8(NO3)", "space_group": "Fmm2", "property": "Bader charges", "method": {"name": "r²SCAN, with Bader's analysis of the density", "program": "our DFT code", "known_error": "In our tests on over 100 crystals, our DFT code's and VASP's mean charges of an element differed by 0.01 e in the median, and by about 0.3 e at most, in perchlorates, where our DFT code's match a calculation with all the electrons."}, "notes": ["Sites are numbered by element in the order of the structure's list, and are given only where an element's atoms differ by 0.05 e or more.", "A Bader charge is not an oxidation state: in a salt it's usually smaller, and in an alloy it also counts how the atoms share the space.", "Our own script averages the atoms' charges, and gives any maximum of the density on a bond between two like atoms of a non-metal or metalloid to those atoms.", "Electrons between the atoms, as in an electride, count as an atom's unless the density has a maximum there.", "The remaining notes are on the crystal's structure and ground state.", "Without a U, r²SCAN can turn an insulating oxide or halide with moments into a metal.", "r²SCAN can give a metal moments that are too large, or that the real one lacks, and can choose the wrong order."], "caution": "The crystal's structure or ground state is in some doubt; see the notes after the results.", "values": {"mean_charges_e": {"Cu": 1.16, "N": 0.88, "O": -0.92}, "charges_of_unlike_sites_e": {"Cu1": 1.14, "Cu2": 1.08, "Cu3": 1.2, "Cu4": 1.18, "Cu5": 1.15, "O1": -0.65, "O2": -0.59, "O3": -1.06, "O4": -1.03}, "mean_basin_volumes_Å3": {"Cu": 9.9, "N": 5.7, "O": 11.4}}, "structure": {"cell": {"a": 8.898, "b": 9.325, "c": 10.124}, "sites": [["Cu", "4a", 0, 0, 0], ["Cu", "4a", 0, 0, 0.2346], ["Cu", "8b", 0.25, 0.25, 0.1145], ["Cu", "8c", 0, 0.2482, 0.8621], ["Cu", "8d", 0.2492, 0, 0.3641], ["N", "4a", 0, 0, 0.6252], ["O", "4a", 0, 0, 0.7497], ["O", "8c", 0, 0.1168, 0.5655], ["O", "16e", 0.1483, 0.1431, 0.2566], ["O", "16e", 0.148, 0.14, 0.9735]], "relaxed_in": "r²SCAN", "starting_structure": "a calculated one from the Materials Project"}, "ground_state": {"method": "r²SCAN", "program": "our DFT code", "energy_above_hull_meV_per_atom": 50, "magnetic_order": "ferrimagnetic", "kind_of_order_is_decided_in_this_method": false}, "notes_on_the_results": {"notes": ["The remaining notes are on the crystal's structure and ground state.", "The magnetic order is undecided, since the lowest states are too close to rank with confidence."]}, "run_times": {"this_property": ["Our DFT code, r²SCAN single point with Bader charges (20 atoms, 432 k-points, spin-polarised): 2.9 min on 16 vCPUs (AMD EPYC)."]}}